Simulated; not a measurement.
{"formula": "Tb2Pt7In16", "space_group": "Cmmm", "property": "orbital make-up of the electronic states", "method": {"name": "r²SCAN, with Löwdin's projections of the states", "program": "our DFT code", "known_error": "In our tests on 61 crystals, our DFT code and VASP agreed within 0.05 eV on a centre and 1 point on a share nine times in ten, but another choice of orbitals often changes a share by 10 to 60% of itself, and typically moves a centre by 0.1 eV, or by 0.3 for an early metal's d and 0.7 for a metal's p."}, "notes": ["Our DFT code projects the states on free atoms' orbitals, made orthogonal by Löwdin's method, and our own script averages over energy, so counts and shares are approximate.", "A shell's centre is the mean energy of the middle 80% of its filled states, over all its element's atoms, and its marks are the means around their 10% and 90% points. Its count includes its share of the bonds, so a formally empty shell has one too.", "Energies are from the Fermi level, and states are counted down to −12 eV, or −17 for Tb 5d, In 5s and In 5p. A shell may have gaps between its marks, so its centre is a mean and needn't be a level. Weight in a distant band can pull a mark far out, and the centre too.", "Densities of states are of both spins, and are converged to about 5%, except beside narrow peaks and in dips. Those at the Fermi level are averaged over about 0.1 eV, so beside a steep edge they take in its tail.", "The rest of the states lies in shells that aren't named, such as most elements' outer s, or in no orbital, as between the atoms. Most metals' empty p shells aren't projected on, so their neighbours' counts and shares take in part of that weight.", "The d shell of Tb is wide enough to take in part of the neighbours' states, so its weight in the filled states and at the Fermi level can be too high.", "These states are calculated without spin–orbit coupling, which would split In 5p and Pt 5d.", "The remaining notes are on the crystal's structure and ground state.", "Tb is calculated as trivalent, with its 4f electrons held in the core, so their moment and levels are left out. Its PAW file is pslibrary's, regenerated with an added f projector that was set by agreement with VASP.", "The ground state's values with spin–orbit coupling are our DFT code's without it, plus the changes that VASP finds in r²SCAN, since our DFT code can't add it with our PAW files that hold 4f electrons in the core."], "structure": {"cell": {"a": 12.192, "b": 20.182, "c": 4.418}, "sites": [["Tb", "4g", 0.33, 0, 0], ["Pt", "2a", 0, 0, 0], ["Pt", "4i", 0, 0.2246, 0], ["Pt", "8q", 0.2245, 0.3911, 0.5], ["In", "4h", 0.1321, 0, 0.5], ["In", "4j", 0, 0.4271, 0.5], ["In", "8p", 0.1239, 0.3376, 0], ["In", "8p", 0.1299, 0.1131, 0], ["In", "8q", 0.1354, 0.2227, 0.5]], "relaxed_in": "r²SCAN", "starting_structure": "a calculated one from the Materials Project"}, "values": {"filled_shells": {"Tb 5d": {"electrons_per_atom": 2.2, "centre_eV": -2.55, "lower_mark_eV": -6.4, "upper_mark_eV": -0.3}, "Pt 5d": {"electrons_per_atom": 9.0, "centre_eV": -3.55, "lower_mark_eV": -5.0, "upper_mark_eV": -2.1}, "In 5s": {"electrons_per_atom": 1.1, "centre_eV": -5.97, "lower_mark_eV": -8.9, "upper_mark_eV": -1.7}, "In 5p": {"electrons_per_atom": 2.0, "centre_eV": -3.51, "lower_mark_eV": -7.7, "upper_mark_eV": -0.6}}, "states_at_the_fermi_level_per_eV_per_atom": 0.4, "mean_states_per_eV_per_atom_in_ranges_from_the_fermi_level": {"−1.5 to 0 eV": 0.44, "−0.3 to 0 eV": 0.4, "0 to 0.3 eV": 0.33, "0 to 1.5 eV": 0.28}, "shares_at_the_fermi_level_percent": {"In 5p": 55, "Tb 5d": 15, "Pt 5d": 14, "In 5s": 10, "the rest": 7}, "states_at_the_fermi_level_per_eV_per_atom_of_its_element": {"Tb 5d": 0.73, "Pt 5d": 0.21, "In 5s": 0.06, "In 5p": 0.34}}, "ground_state": {"method": "r²SCAN", "program": "our DFT code", "energy_above_hull_meV_per_atom": 12, "magnetic_order_without_4f_moments": "none"}, "notes_on_the_results": {"notes": ["Within 1.5 eV of the Fermi level the density of states, per eV and atom and averaged over about 0.1 eV, is highest (0.48) at −0.90 eV. Within 1.5 eV of the Fermi level it is lowest (0.20) at +0.85 eV."]}, "run_times": {"this_property": ["Our DFT code, r²SCAN single point with density of states (25 atoms, 128 k-points, 735-point k-mesh for the density of states): 2.7 min on 16 vCPUs (AMD EPYC)."]}}